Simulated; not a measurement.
{"step": "ZrCp2Cl* + Al(CH3)2Cl2* → Zr(CH3)Cp2Cl* + Al(CH3)Cl2*", "abbreviations": {"Cp": "cyclopentadienyl, C5H5"}, "face": "D0₂₃-ZrAl₃(110)", "about": "Part of a network of reactions for the thermal atomic layer deposition of ZrAl3 on itself. The slab was cut from the crystal at rev-vdW-DF2's lattice (a = 4.007, c = 17.296 Å), and is 8.6 Å thick, with its lowest 57% of atoms held and Al outermost. In rev-vdW-DF2 it had the lowest surface energy of 26 endings of 5 low-index faces that aren't polar, each in its smallest cell, at chemical potentials midway between those of the film's equilibria with its two neighbouring solids. In rev-vdW-DF2's tests of this slab with Cl, CO and an adatom, a finer k-mesh than the energies' moved an energy of adsorption by up to 0.03 eV (1.9%), a wider cell (where the site was the same) by 0.01 eV (0.7%), and more held layers by 0.05 eV (3.6%), where the percentages are of those energies' mean size. The film is taken to be this form of the crystal, though it may grow in another, or be amorphous.", "method": "Plane-wave PAW DFT in our DFT code. rev-vdW-DF2 made the structures and vibrations, from starts that learned potentials proposed, and r²SCAN+rVV10, optB88-vdW and RPBE are single points on those structures. optB88-vdW is close kin to rev-vdW-DF2, so their agreement shows little, and RPBE has no dispersion, so it binds large fragments too weakly. A star marks what is adsorbed. Each fragment is alone in its cell on a clean face, where a film that grows is crowded and rough. Energies are electronic, with no zero-point energy unless they say so. The slab is Al110Zr30, with its lowest 80 atoms held, in a cell of 2.45 nm² by 27.5 Å, with a dipole correction. Its k-mesh is 2×2 shifted for structures and 2×2 shifted for energies, which are extrapolated from a Gaussian smearing of 0.2 eV. Each energy had a search for lower electronic states. rev-vdW-DF2's also tested for a magnet, and the other methods have spin only where it found one. Wavenumbers are with the slab held still, so by the reduced mass the stretch of a bond to one of its atoms is too low, by up to about half where that atom is much the lighter. Reactants and products are each at their lowest found, and apart, from runs that aren't among those timed here. Atoms count as bonded within 1.22 times the sum of their covalent radii plus 0.1 Å, and hollows of different stacking aren't told apart.", "search": "The learned potential PET-MAD began 36 scans and 80 guesses with the bonds half made, and refined the lowest, which it also tried at 24 other places. Another learned potential climbed from 32 copies of the lowest tops. A second search began from a low pose of ZrCp2Cl* that DFT had relaxed. DFT tried 6 of the lowest paths, and a lower one may exist. Moves between sites and conformers are taken to be faster than the step. One calculator jumped between all these structures, which is the likely cause of any warning on its trajectory's energy.", "known_errors": ["Against 15 barriers of small molecules on Ru, Rh, Ir and NiAl, derived from measurements (three are those of functionals that match molecular beams, one of them RPBE), the mean absolute error was 0.41 eV (46% of the mean size) in rev-vdW-DF2, 0.50 (55%) in r²SCAN+rVV10, 0.35 (39%) in optB88-vdW and 0.16 (18%) in RPBE. On average rev-vdW-DF2 put the 7 from the gas 0.56 eV (77%) too low, the 5 splittings on the surface 0.29 eV (31%) too low and the 3 recombinations 0.28 eV (22%) too high. In rev-vdW-DF2, 29 differences between them of over 0.2 eV (0.87 on average) were 58% off, and 86% had the right sign. So rev-vdW-DF2 missed our pass mark (0.2 eV and 25%, with differences under 50% off and 85% right in sign). RPBE met it. Trends between faces are barely tested. No measured case had a halogen, a precursor or a large ligand, or was on Mo or a silicide.", "In all 26 whole reactions that were checked against tabulated enthalpies (of metal halides, carbonyls and RuO₄), all four methods put the way from the gaseous precursor to the film too far uphill, by a mean 1.6 to 1.9 eV a molecule (47% to 57% of the mean size). Their spread doesn't show this error, and how it's shared among the steps is unknown.", "A random 162 steps were searched again on PET-MAD alone, about three times as hard and from another seed. In rev-vdW-DF2 its top was over 0.1 eV lower (about 14% of a typical barrier) in 24, and that much higher in 11. Only 10 of the lower ones were converged saddles that lead to the products, and those were at most 0.5 eV lower.", "As a test of the program alone, VASP made r²SCAN+rVV10 single points on the same structures for 1099 steps of smaller fragments without spin. Its barriers differed from our DFT code's by a mean 0.004 eV (0.6% of their mean size), and by at most 0.03."], "outcome": "The top is a saddle that was converged on DFT's forces, with a negative curvature along its mode. DFT relaxations from its two sides gave the structures before and after it. Those could stop at 0.05 eV/Å, so either may be a shelf and no true minimum.", "reaction_energy_eV": {"rev-vdW-DF2": 0.2, "r²SCAN+rVV10": 0.09, "optB88-vdW": 0.29, "RPBE": 0.15, "range": "0.20 eV, 110% of their mean size (0.20 eV without RPBE)", "signs": "agree"}, "in_rev-vdW-DF2": {"apart": {"ZrCp2Cl*": "Zr to 1 Al; Cl to 1 Al", "Al(CH3)2Cl2*": "Cl to 1 Al (×2)", "Al(CH3)Cl2*": "Al to 4 Al and 1 Zr; Cl to 1 Al (×2)", "Zr(CH3)Cp2Cl*": "Cl to 1 Al"}, "along_the_path": {"before": {"eV_against_the_top_on_the_structures_mesh": -1.29, "parting_Al23–C24_Å": 1.97, "forming_Zr1–C24_Å": 5.03, "bonded": "Cl to 1 Al (×2)"}, "top": {"eV_against_the_top_on_the_structures_mesh": 0.0, "parting_Al23–C24_Å": 2.44, "forming_Zr1–C24_Å": 2.42, "bonded": "Cl to 1 Al (×3)"}, "after": {"eV_against_the_top_on_the_structures_mesh": -1.82, "parting_Al23–C24_Å": 5.8, "forming_Zr1–C24_Å": 2.27, "bonded": "Cl to 1 Al (×3); Al to 4 Al and 1 Zr"}}, "at_the_top": {"bonds_to_the_slab_Å": {"Cl22–Al(s)": [2.73], "Cl32–Al(s)": [2.4], "Cl33–Al(s)": [2.59]}, "own_bonds_Å": {"Zr1–C2": 2.5, "Zr1–C4": 2.5, "C2–C4": 1.42, "Zr1–C6": 2.54, "C4–C6": 1.42, "Zr1–C8": 2.54, "C6–C8": 1.41, "Zr1–C10": 2.51, "C2–C10": 1.42, "C8–C10": 1.42, "Zr1–C12": 2.5, "Zr1–C14": 2.54, "C12–C14": 1.42, "Zr1–C16": 2.55, "C14–C16": 1.41, "Zr1–C18": 2.52, "C16–C18": 1.42, "Zr1–C20": 2.5, "C12–C20": 1.42, "C18–C20": 1.42, "Zr1–Cl22": 2.5, "Zr1–C24": 2.42, "Al23–C24": 2.44, "Zr1–H25": 2.36, "Al23–C28": 1.98, "Al23–Cl32": 2.3, "Al23–Cl33": 2.28}, "bader_charge_e": -0.65, "bader_charges_e": {"Zr1": 1.97, "C2": -0.14, "C4": -0.17, "C6": -0.13, "C8": -0.12, "C10": -0.16, "C12": -0.17, "C14": -0.13, "C16": -0.12, "C18": -0.14, "C20": -0.14, "Cl22": -0.74, "Al23": 2.09, "C24": -0.63, "C28": -0.68, "Cl32": -0.9, "Cl33": -0.87}, "work_function_eV": {"clean": 4.21, "with_it": 3.21}, "largest_move_of_a_slab_atom_Å": 0.15, "wavenumbers_cm-1": "252i 26 33 38 43 44 49 63 67 80 85 102 117 132 141 150 152 166 176 190 219 232 241 253 263 266 268 284 290 306 324 333 335 365 435 590 599 601 601 605 626 658 693 779 789 791 799 809 821 829 832 832 835 877 897 900 907 1005 1007 1010 1012 1050 1058 1060 1063 1123 1125 1150 1193 1248 1251 1358 1361 1363 1365 1368 1379 1398 1416 1424 1426 1430 1432 2800 2885 2957 2983 3014 3031 3129 3130 3132 3137 3148 3148 3157 3161 3164 3169", "structure_Å": "Zr1 0.00 0.00 5.06; C2 -0.40 -1.93 6.60; H3 -1.07 -1.83 7.44; C4 1.00 -1.68 6.62; H5 1.58 -1.34 7.47; C6 1.52 -2.01 5.33; H7 2.56 -1.93 5.02; C8 0.44 -2.45 4.52; H9 0.51 -2.73 3.47; C10 -0.75 -2.39 5.29; H11 -1.74 -2.65 4.95; C12 -0.60 1.49 6.97; H13 -0.02 1.43 7.89; C14 -0.34 2.38 5.88; H15 0.48 3.08 5.82; C16 -1.33 2.17 4.90; H17 -1.39 2.66 3.93; C18 -2.22 1.16 5.37; H19 -3.08 0.77 4.83; C20 -1.77 0.76 6.65; H21 -2.27 0.04 7.29; Cl22 -0.76 -0.10 2.68; Al23 2.10 1.22 2.42; C24 2.21 0.97 4.84; H25 2.04 0.80 5.94; H26 3.14 0.41 4.67; H27 2.44 2.04 4.81; C28 1.04 2.88 2.51; H29 1.67 3.68 2.07; H30 0.09 2.84 1.96; H31 0.85 3.19 3.55; Cl32 2.62 -1.02 2.37; Cl33 4.25 1.98 2.36; Al(s) -0.18 0.22 0.02; Al(s) 2.22 -1.22 0.01; Al(s) 4.46 2.39 -0.19"}}, "notes": ["Whatever has over nine atoms other than H is in a wider cell than the rest. Each energy is taken against its own cell's clean slab."], "doubts": ["Some of these results are doubtful; see the notes after them."], "notes_on_the_results": {"doubts": ["The top had the program's warning on its electronic state: density in vacuum."]}, "run_times": ["a search for a fragment's poses with the learned potential PET-MAD (162 atoms): 1,431 s on 16 vCPUs (Intel Xeon).", "a search for a step's saddles with the learned potential PET-MAD, 2 runs (173 atoms): 6,837 to 7,340 s each on 16 vCPUs (AMD EPYC).", "rev-vdW-DF2 search for a saddle and its ends in our DFT code, with the learned potential PET-MAD choosing the steps, 2 runs (173 atoms): 7,456 to 30,459 s each on 16 vCPUs (Intel Xeon).", "rev-vdW-DF2 relaxation of a slab in our DFT code (140 atoms): 65 s on 16 vCPUs (AMD EPYC).", "rev-vdW-DF2 single point on a slab in our DFT code, with a search for lower electronic states, 3 runs (140 to 173 atoms): 54 to 1,011 s each on 16 vCPUs (AMD EPYC, Intel Xeon).", "r²SCAN+rVV10 single point on a slab in our DFT code, with a search for lower electronic states, 2 runs (140 to 173 atoms): 318 to 810 s each on 16 vCPUs (Intel Xeon).", "optB88-vdW single point on a slab in our DFT code, with a search for lower electronic states, 2 runs (140 to 173 atoms): 69 to 87 s each on 16 vCPUs (AMD EPYC, Intel Xeon).", "RPBE single point on a slab in our DFT code, with a search for lower electronic states, 2 runs (140 to 173 atoms): 33 to 62 s each on 16 vCPUs (AMD EPYC, Intel Xeon).", "searches for saddles and their ends with a learned potential, and not DFT (173 atoms): 19 s on one shared H100.", "rev-vdW-DF2 force constants of an adsorbate by finite differences in our DFT code, 6 runs (173 atoms): 2,771 to 10,188 s each on 16 vCPUs (Intel Xeon)."]}